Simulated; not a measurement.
{"formula": "Li3IrO4", "space_group": "C2/m", "property": "Bader charges", "method": {"name": "r²SCAN, with Bader's analysis of the density", "program": "our DFT code", "known_error": "In our tests on over 100 crystals, our DFT code's and VASP's mean charges of an element differed by 0.01 e in the median, and by about 0.3 e at most, in perchlorates, where our DFT code's match a calculation with all the electrons."}, "notes": ["Sites are numbered by element in the order of the structure's list, and are given only where an element's atoms differ by 0.05 e or more.", "A Bader charge is not an oxidation state: in a salt it's usually smaller, and in an alloy it also counts how the atoms share the space.", "Our own script averages the atoms' charges, and gives any maximum of the density on a bond between two like atoms of a non-metal or metalloid to those atoms.", "The values leave out spin–orbit coupling.", "The remaining notes are on the crystal's structure and ground state.", "With spin–orbit coupling a gap in r²SCAN is usually too narrow, so it needn't be nearer the real one than the gap without.", "The magnetic orders were compared without spin–orbit coupling, which is strong on Ir, and can change which is lowest.", "r²SCAN can choose the wrong magnetic order, or give one to a crystal that really has none."], "caution": "The crystal's structure or ground state is in some doubt; see the notes after the results.", "structure": {"cell": {"a": 9.665, "b": 3.058, "c": 4.986, "beta": 102.65}, "sites": [["Li", "2a", 0, 0, 0], ["Li", "4i", 0.2516, 0, 0.7712], ["Ir", "2d", 0, 0.5, 0.5], ["O", "4i", 0.1128, 0, 0.3917], ["O", "4i", 0.38, 0, 0.1434]], "relaxed_in": "r²SCAN", "starting_structure": "a calculated one from the Open Quantum Materials Database"}, "values": {"mean_charges_e": {"Li": 0.9, "Ir": 1.96, "O": -1.17}, "charges_of_unlike_sites_e": {"O1": -1.14, "O2": -1.2}, "mean_basin_volumes_Å3": {"Li": 2.9, "Ir": 11.4, "O": 12.9}}, "ground_state": {"method": "r²SCAN", "program": "our DFT code", "energy_above_hull_meV_per_atom": 0, "magnetic_order": "antiferromagnetic"}, "notes_on_the_results": {"notes": ["The remaining notes are on the crystal's structure and ground state.", "Without a U, the gap in r²SCAN of a compound with moments on an open d shell can be several times too narrow.", "By the formula's charges, its Ir has four 5d electrons, and in an octahedron spin–orbit coupling usually leaves such an ion with no moment (J = 0). So the real crystal may well have no moments on Ir, and no order of them. In our tests K₂OsBr₆ and Ba₂YIrO₆ kept their moments even with the coupling, though both are really non-magnetic (Warzanowski et al., doi:10.1103/PhysRevB.108.125120, 2023; and Hammerath et al., arXiv:1707.06027, 2017)."]}, "run_times": {"this_property": ["Our DFT code, r²SCAN single point with Bader charges (32 atoms, 144 k-points, spin-polarised): 82 s on 16 vCPUs (Intel Xeon)."]}}